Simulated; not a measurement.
{"material": "amorphous SiO₂/largely crystalline HfO₂ with an oxide layer of 50% Be and 50% P", "family": "dipole layers between amorphous silica and largely crystalline hafnia", "design": {"dopant": "Be", "codopant": "P", "share": 50}, "added_cations_1e14_per_cm2": {"Be": 3.63, "P": 3.63}, "method": "Learned potentials made this structure. NEP89 quenched the two films, and PET-MAD relaxed them, and then, with every mass set to 25 u, melted the middle of the stack at 5000 K, held it at 3200 K for 4.5 ps, cooled it to 1400 K in 9 ps and then to 100 K, and relaxed it. r²SCAN at 500 eV (PAW, Γ point, dipole correction) then relaxed it for up to 12 steps, towards 0.12 eV/Å. Atoms tagged 0 stayed where the potentials put them, and those tagged 2 moved as one body. The undoped stacks' and crystalline oxides' values were calculated beforehand in the DFT code, with the same PAW files. A threshold shift is the vacuum step of a blank, which is the same stack with a layer of HfO₂, less this stack's. In trials with P alone, no chain of bonds joined the silica to the hafnia in 3 of 16 cells. The shift of such a cell is that of two separate faces with the oxide between them, and not of a bonded gate stack.", "check_against_measurements": "This method missed its check: for six elements, differences between mean shifts were 0.32 V off, where 0.25 was allowed and predicting no change gives 0.44. That supports a large change's direction, and not its size. The other quantities are unchecked. No measured shift was compared for Be. No measured shift was compared for P.", "limits": "There is no silicon channel, gate metal or fixed charge, and the layer was put at the interface by hand. The potentials have no explicit long-range electrostatics. PET-MAD's energies favour large dipoles more than r²SCAN's do, so it probably exaggerates differences between layers. The slab's free faces can set its gap. The melt's height is fixed by an assumed volume for each oxide, which the added thickness mostly repeats.", "note": "This is one small glass. Its step scatters from glass to glass by 0.6 to 1.2 V, depending on the layer, so only the mean of many is a prediction. A state's shares are as the DFT code divides it among the atoms, and another division would give other shares.", "zero_of_the_shifts": "The blank only adds HfO₂ to HfO₂, which should shift nothing, yet its vacuum step lies 0.26 ± 0.05 V from that of the stack with no layer, for an unknown cause. So the zero of these shifts is unsure by about that much, and those from the blank were mostly more negative than the measured ones. This layer's mean shift is negative from the blank and positive from the stack with no layer, so the calculation doesn't show which way it moves a threshold.", "threshold_shift_of_all_cells_V": {"mean": -0.254, "standard_error": 0.106, "cells": 126, "mean_from_the_stack_with_no_layer": 0.026}, "r2SCAN": {"vacuum_step_hafnia_less_silica_eV": -1.451, "slab_gap_eV": 4.336, "highest_filled_state_shares": {"O": 0.95, "Si": 0.01, "Hf": 0.03, "Be": 0.0, "P": 0.0}, "lowest_empty_state_shares": {"O": 0.39, "Si": 0.0, "Hf": 0.61, "Be": 0.0, "P": 0.0}, "threshold_shift_V": -0.137, "largest_force_left_eV_per_angstrom": 0.106, "dopants": {"Be": {"effective_coordination_number": 3.03, "oxygen_bond_angstrom": 1.564, "share_of_its_oxygens_on_Si": 0.31, "share_of_its_oxygens_on_Hf": 0.62}, "P": {"effective_coordination_number": 3.95, "oxygen_bond_angstrom": 1.531, "share_of_its_oxygens_on_Si": 0.0, "share_of_its_oxygens_on_Hf": 0.8}}, "Si_O_Si_bridges": 44, "oxygens_on_one_Si": 8, "O_O_bonds": 0}, "structure_from_the_learned_potentials": {"cell_angstrom": [10.5, 10.5, 29.0], "elements": "O Si O O Si O O O O O O O Si Si O O Si Si O O Si O O O O O O Si Si O Si Si O Si Si Si O Si O O O Si Si O O O O O Si Si O O Si Si O O O O O O Si O O O O Si O O O O Si O O O O Hf O O Hf O O O O O O O Hf O O O O O O Hf O O O O Hf O O O Hf Hf O O Hf Hf O O O O O O O O Hf O Hf O Hf Hf O Hf O Hf O Hf O Hf Hf O Hf O O Hf O Hf Hf O O Hf O Hf O Be O O P O O P O O O O O O O Be O P O P Be Be", "tags": "1110101000100111000001001001111110110001010111110001001000010100101100101222221122111122212121221122121111222111111212221222212121112121222112111111111111111111111111", "positions_angstrom": [[4.927, 5.416, 9.917], [10.258, 10.03, 13.118], [6.993, 3.816, 14.262], [10.174, 3.996, 5.235], [4.121, 1.794, 10.9], [6.128, 1.006, 5.712], [5.386, 1.49, 9.964], [4.032, 7.667, 8.336], [0.287, 7.834, 7.55], [8.171, 8.088, 7.9], [6.143, 10.018, 12.054], [9.475, 1.37, 5.626], [5.433, 10.312, 6.607], [3.6, 4.566, 9.547], [7.925, 1.105, 9.815], [1.019, 0.528, 13.32], [9.619, 8.668, 8.3], [2.504, 10.096, 6.868], [2.319, 4.42, 5.613], [2.261, 8.677, 6.066], [0.765, 8.012, 6.006], [7.02, 6.863, 10.037], [1.303, 0.606, 6.495], [10.314, 9.224, 5.395], [7.325, 2.129, 12.229], [5.412, 8.695, 6.289], [7.575, 3.194, 5.536], [0.569, 8.027, 10.91], [5.056, 8.913, 11.753], [3.559, 3.196, 10.371], [5.949, 6.075, 10.977], [10.115, 3.72, 11.382], [10.16, 4.21, 9.844], [4.936, 7.294, 7.032], [7.384, 3.788, 12.722], [1.711, 5.536, 11.64], [6.409, 2.52, 7.839], [6.594, 1.3, 8.9], [6.242, 6.45, 7.479], [2.381, 5.408, 10.166], [8.523, 5.543, 8.458], [8.504, 1.283, 11.341], [10.264, 0.127, 6.279], [8.888, 4.251, 12.315], [0.414, 6.484, 11.349], [5.956, 4.523, 16.841], [4.648, 1.756, 12.464], [6.444, 4.824, 11.884], [9.132, 2.937, 5.943], [0.816, 5.0, 5.867], [6.099, 10.469, 8.09], [2.057, 8.134, 10.274], [6.217, 2.586, 6.214], [9.75, 4.507, 8.332], [9.92, 8.533, 9.878], [9.269, 3.171, 7.547], [0.504, 5.069, 7.465], [4.152, 6.164, 6.155], [0.719, 6.55, 5.302], [4.471, 9.139, 10.275], [3.755, 4.588, 6.386], [8.975, 0.01, 12.197], [2.544, 9.824, 8.46], [3.454, 4.271, 7.95], [9.862, 2.139, 11.262], [7.463, 6.754, 8.472], [1.027, 4.112, 12.07], [2.871, 0.796, 11.154], [3.888, 0.28, 6.466], [4.923, 3.544, 5.887], [3.251, 8.677, 9.346], [9.679, 10.195, 7.742], [3.944, 7.838, 20.142], [2.738, 2.459, 21.745], [0.012, 2.45, 21.94], [4.142, 7.7, 22.236], [2.77, 0.702, 23.696], [8.022, 0.702, 23.697], [5.524, 3.06, 18.275], [5.367, 7.278, 11.966], [0.006, 5.947, 21.944], [8.016, 4.201, 23.711], [1.352, 0.496, 19.826], [4.112, 4.056, 19.892], [1.147, 8.337, 19.41], [9.977, 8.18, 17.358], [9.389, 4.197, 22.236], [2.766, 4.199, 23.706], [0.331, 0.695, 23.755], [9.119, 2.551, 17.755], [2.729, 5.944, 21.748], [5.12, 6.488, 15.053], [7.979, 5.945, 21.75], [8.732, 9.319, 16.246], [7.988, 2.461, 21.75], [0.012, 9.445, 21.937], [3.926, 0.742, 20.088], [2.936, 5.96, 17.829], [1.48, 2.45, 23.328], [8.018, 7.698, 23.701], [10.217, 0.278, 17.484], [5.577, 7.705, 23.765], [3.643, 7.271, 14.114], [2.679, 9.437, 19.661], [9.305, 4.34, 20.1], [5.845, 0.609, 14.315], [4.142, 4.201, 22.235], [6.73, 2.453, 23.332], [5.258, 9.45, 21.944], [3.782, 9.035, 12.844], [0.344, 2.099, 15.89], [6.877, 4.004, 19.452], [3.123, 1.586, 14.823], [8.943, 0.642, 19.986], [3.602, 2.425, 17.875], [0.327, 7.698, 23.76], [2.334, 2.54, 16.251], [5.582, 0.701, 23.758], [9.394, 7.696, 22.233], [5.575, 4.201, 23.764], [6.319, 6.636, 16.696], [4.148, 0.703, 22.232], [2.766, 7.698, 23.703], [6.726, 5.95, 23.336], [5.263, 2.454, 21.943], [8.341, 2.623, 19.661], [5.255, 5.953, 21.949], [9.891, 9.235, 19.169], [2.736, 9.448, 21.747], [4.127, 6.046, 19.404], [7.964, 5.883, 19.583], [5.328, 10.452, 16.697], [1.478, 9.445, 23.328], [8.362, 6.082, 17.644], [7.988, 9.448, 21.748], [2.529, 2.054, 19.682], [0.324, 4.197, 23.762], [9.399, 0.697, 22.23], [6.728, 9.45, 23.33], [6.0, 6.345, 18.875], [7.66, 0.592, 16.033], [1.474, 5.945, 23.332], [7.965, 9.51, 18.27], [2.966, 0.475, 13.145], [2.372, 4.475, 15.93], [7.586, 0.21, 19.061], [4.933, 8.077, 17.291], [1.089, 2.397, 18.11], [4.23, 9.294, 16.71], [7.476, 7.911, 15.797], [6.707, 1.517, 18.887], [1.977, 5.813, 16.602], [0.54, 5.755, 17.069], [2.712, 6.102, 12.779], [3.168, 9.79, 17.669], [0.451, 8.818, 12.29], [5.858, 2.268, 16.22], [2.243, 6.905, 15.582], [9.688, 9.552, 14.537], [5.998, 0.924, 12.753], [9.074, 7.578, 20.061], [6.214, 0.837, 15.73], [3.718, 9.099, 15.305], [10.357, 1.789, 17.312], [9.792, 6.656, 17.329], [6.303, 3.674, 15.57]]}, "structure_after_r2SCAN": {"cell_angstrom": [10.5, 10.5, 29.0], "elements": "O Si O O Si O O O O O O O Si Si O O Si Si O O Si O O O O O O Si Si O Si Si O Si Si Si O Si O O O Si Si O O O O O Si Si O O Si Si O O O O O O Si O O O O Si O O O O Si O O O O Hf O O Hf O O O O O O O Hf O O O O O O Hf O O O O Hf O O O Hf Hf O O Hf Hf O O O O O O O O Hf O Hf O Hf Hf O Hf O Hf O Hf O Hf Hf O Hf O O Hf O Hf Hf O O Hf O Hf O Be O O P O O P O O O O O O O Be O P O P Be Be", "tags": "1110101000100111000001001001111110110001010111110001001000010100101100101222221122111122212121221122121111222111111212221222212121112121222112111111111111111111111111", "positions_angstrom": [[4.877, 5.471, 9.919], [10.309, 10.085, 13.067], [7.014, 3.876, 14.202], [10.174, 3.996, 5.235], [4.118, 1.834, 10.874], [6.128, 1.006, 5.712], [5.387, 1.515, 9.952], [4.032, 7.667, 8.336], [0.287, 7.834, 7.55], [8.171, 8.088, 7.9], [6.191, 10.069, 11.976], [9.475, 1.37, 5.626], [5.433, 10.312, 6.607], [3.571, 4.596, 9.536], [7.936, 1.124, 9.795], [1.052, 0.594, 13.302], [9.619, 8.668, 8.3], [2.504, 10.096, 6.868], [2.319, 4.42, 5.613], [2.261, 8.677, 6.066], [0.765, 8.012, 6.006], [7.015, 6.878, 10.027], [1.303, 0.606, 6.495], [10.314, 9.224, 5.395], [7.347, 2.158, 12.188], [5.412, 8.695, 6.289], [7.575, 3.194, 5.536], [0.598, 8.056, 10.893], [5.108, 8.959, 11.685], [3.546, 3.235, 10.37], [5.935, 6.099, 10.955], [10.135, 3.735, 11.368], [10.179, 4.227, 9.838], [4.936, 7.294, 7.032], [7.4, 3.819, 12.669], [1.698, 5.562, 11.599], [6.409, 2.52, 7.839], [6.594, 1.3, 8.9], [6.242, 6.45, 7.479], [2.321, 5.418, 10.109], [8.523, 5.543, 8.458], [8.528, 1.304, 11.309], [10.264, 0.127, 6.279], [8.902, 4.281, 12.277], [0.404, 6.526, 11.364], [5.885, 4.621, 16.7], [4.67, 1.825, 12.42], [6.447, 4.83, 11.82], [9.132, 2.937, 5.943], [0.816, 5.0, 5.867], [6.099, 10.469, 8.09], [2.091, 8.123, 10.271], [6.217, 2.586, 6.214], [9.75, 4.507, 8.332], [9.938, 8.555, 9.876], [9.269, 3.171, 7.547], [0.504, 5.069, 7.465], [4.152, 6.164, 6.155], [0.719, 6.55, 5.302], [4.512, 9.17, 10.216], [3.755, 4.588, 6.386], [9.011, 0.035, 12.157], [2.544, 9.824, 8.46], [3.454, 4.271, 7.95], [9.886, 2.157, 11.239], [7.463, 6.754, 8.472], [1.034, 4.142, 12.068], [2.891, 0.814, 11.148], [3.888, 0.28, 6.466], [4.923, 3.544, 5.887], [3.266, 8.686, 9.335], [9.679, 10.195, 7.742], [3.834, 7.994, 19.97], [2.612, 2.62, 21.574], [-0.114, 2.612, 21.769], [4.016, 7.861, 22.064], [2.644, 0.863, 23.525], [7.896, 0.864, 23.526], [5.434, 3.176, 18.119], [5.388, 7.322, 11.939], [-0.12, 6.108, 21.773], [7.89, 4.362, 23.54], [1.27, 0.661, 19.666], [3.987, 4.216, 19.75], [1.066, 8.489, 19.253], [9.897, 8.288, 17.238], [9.263, 4.358, 22.064], [2.64, 4.36, 23.535], [0.205, 0.857, 23.584], [9.045, 2.679, 17.6], [2.603, 6.106, 21.577], [5.072, 6.572, 14.909], [7.853, 6.106, 21.579], [8.673, 9.412, 16.11], [7.863, 2.622, 21.579], [-0.113, 9.606, 21.765], [3.838, 0.924, 19.914], [2.822, 6.089, 17.665], [1.354, 2.611, 23.157], [7.893, 7.859, 23.53], [10.157, 0.41, 17.325], [5.451, 7.866, 23.594], [3.619, 7.37, 13.973], [2.584, 9.606, 19.49], [9.187, 4.495, 19.937], [5.78, 0.634, 14.219], [4.016, 4.362, 22.064], [6.605, 2.614, 23.161], [5.132, 9.611, 21.772], [3.822, 9.098, 12.74], [0.252, 2.242, 15.717], [6.769, 4.145, 19.284], [3.12, 1.73, 14.753], [8.85, 0.795, 19.832], [3.5, 2.615, 17.703], [0.201, 7.86, 23.589], [2.239, 2.717, 16.085], [5.456, 0.862, 23.587], [9.268, 7.857, 22.061], [5.449, 4.362, 23.593], [6.245, 6.744, 16.539], [4.022, 0.864, 22.06], [2.641, 7.859, 23.532], [6.6, 6.112, 23.164], [5.137, 2.615, 21.771], [8.237, 2.773, 19.492], [5.129, 6.114, 21.778], [9.81, 9.38, 19.025], [2.61, 9.61, 21.576], [4.013, 6.2, 19.241], [7.846, 6.034, 19.419], [5.326, 10.52, 16.59], [1.353, 9.607, 23.156], [8.285, 6.2, 17.492], [7.862, 9.61, 21.577], [2.443, 2.232, 19.511], [0.199, 4.358, 23.59], [9.273, 0.859, 22.059], [6.603, 9.611, 23.158], [5.896, 6.488, 18.715], [7.645, 0.708, 15.868], [1.349, 6.106, 23.161], [7.893, 9.651, 18.12], [3.004, 0.526, 13.141], [2.314, 4.647, 15.718], [7.511, 0.351, 18.905], [4.819, 8.165, 17.113], [1.005, 2.534, 17.936], [4.17, 9.421, 16.556], [7.382, 8.044, 15.655], [6.625, 1.64, 18.723], [1.896, 5.968, 16.412], [0.45, 5.882, 16.843], [2.738, 6.133, 12.694], [3.112, 9.938, 17.505], [0.536, 8.889, 12.25], [5.813, 2.347, 16.094], [2.184, 7.09, 15.429], [9.728, 9.582, 14.466], [6.008, 0.974, 12.674], [8.972, 7.724, 19.904], [6.185, 0.92, 15.615], [3.658, 9.275, 15.14], [10.278, 1.919, 17.14], [9.714, 6.769, 17.163], [6.27, 3.745, 15.472]]}, "run_times": ["melt and quench of 2 cells with the learned potential PET-MAD, 64 runs (166 atoms): 2,256 to 5,092 s each on 4 vCPUs (AMD EPYC, Intel Xeon).", "r²SCAN relaxation, 126 runs (166 atoms): 120 to 810 s each on 16 vCPUs (AMD EPYC, Intel Xeon).", "HSE06 single point, 4 runs (166 atoms): 592 to 668 s each on 16 vCPUs (AMD EPYC, Intel Xeon)."]}